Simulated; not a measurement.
{"formula": "Na2CN2", "space_group": "C2/m", "property": "Seebeck coefficient against doping and temperature", "of": {"carriers": "holes"}, "method": {"name": "Boltzmann equation at a constant relaxation time, on r²SCAN's bands with spin–orbit coupling", "program": "Our DFT code and BoltzTraP2 26.3.1", "known_error": "In our only tests with gaps over 1 eV in r²SCAN, on three oxides and TiCoSb, whose gaps reach 2.2 eV, it fell short of all 14 measured coefficients, typically by a third."}, "notes": ["BoltzTraP2 interpolated the bands from 411 k-points that symmetry leaves distinct, and misses further points near the edges by about 1 meV.", "Each mass is that of one parabolic band with as many holes and the same conductivity or Seebeck coefficient.", "The values without an axis are for grains of all orientations side by side. In so low a symmetry the axes are the conductivity's principal ones, which are found anew at each doping and temperature.", "While one sign of carrier conducts, the coefficient depends on how the relaxation time changes with energy, and not on its length. The second set of values has scattering in proportion to the density of states, which in doped crystals missed measurements by more, nearly always falling short, and sometimes had the wrong sign.", "Doping only moves the Fermi level in the static crystal's bands, which is crude at 10²¹ per cm³. Phonon drag and polarons are left out, and whether the crystal can be so doped or so heated isn't calculated.", "The remaining notes are on the crystal's structure and ground state.", "The gap in r²SCAN is typically 20 to 30% too narrow, by our tests."], "caution": "Some of these results are doubtful; see the notes after them.", "values": {"net_doping_per_cm3": [1e+18, 1e+19, 1e+20, 1e+21], "seebeck_coefficient_microvolt_per_K": {"300 K": [714, 517, 330, 188], "600 K": [852, 654, 457, 267], "900 K": [895, 697, 498, 302]}, "seebeck_coefficient_with_scattering_by_density_of_states_microvolt_per_K": {"300 K": [576, 379, 190, 60], "600 K": [740, 542, 348, 182], "900 K": [839, 641, 444, 261]}, "seebeck_coefficient_by_axis_microvolt_per_K": {"best conducting": {"300 K": [699, 502, 316, 184], "600 K": [874, 675, 478, 284], "900 K": [907, 708, 510, 312]}, "second": {"300 K": [724, 528, 343, 210], "600 K": [853, 655, 458, 270], "900 K": [900, 702, 504, 307]}, "third": {"300 K": [726, 528, 336, 160], "600 K": [810, 612, 414, 223], "900 K": [853, 655, 457, 260]}}, "conductivity_over_relaxation_time_1e18_per_ohm_m_s": {"300 K": [0.0081, 0.081, 0.78, 6.9], "600 K": [0.0065, 0.065, 0.65, 6.3], "900 K": [0.006, 0.06, 0.6, 5.9]}, "conductivity_over_relaxation_time_by_axis_1e18_per_ohm_m_s": {"best conducting": {"300 K": [0.01, 0.1, 0.96, 7.9], "600 K": [0.0079, 0.079, 0.79, 7.9], "900 K": [0.0078, 0.078, 0.78, 7.8]}, "second": {"300 K": [0.0081, 0.081, 0.8, 7.8], "600 K": [0.0077, 0.077, 0.76, 7.4], "900 K": [0.0072, 0.072, 0.71, 7.1]}, "third": {"300 K": [0.006, 0.06, 0.59, 5.1], "600 K": [0.004, 0.04, 0.4, 3.6], "900 K": [0.003, 0.03, 0.3, 2.8]}}, "fermi_level_below_the_valence_band_top_eV": {"300 K": [-0.13, -0.07, -0.01, 0.06], "600 K": [-0.36, -0.24, -0.12, 0.01], "900 K": [-0.6, -0.42, -0.24, -0.06]}, "conductivity_mass_in_electron_masses": {"300 K": [3.5, 3.5, 3.6, 4.1], "600 K": [4.3, 4.3, 4.3, 4.5], "900 K": [4.7, 4.7, 4.7, 4.8]}, "seebeck_mass_in_electron_masses": {"300 K": [5.5, 5.6, 6.0, 8.6], "600 K": [8.1, 8.1, 8.1, 8.4], "900 K": [7.5, 7.5, 7.5, 7.4]}, "highest_power_factor_over_relaxation_time_1e10_W_per_m_K2_s": {"300 K": 24, "600 K": 45, "900 K": 54}, "doping_at_that_power_factor_per_cm3": {"300 K": 1e+21, "600 K": 1e+21, "900 K": 1e+21}, "seebeck_coefficient_at_that_power_factor_microvolt_per_K": {"300 K": 188, "600 K": 267, "900 K": 302}, "gap_of_these_bands_eV": 3.75}, "structure": {"cell": {"a": 5.016, "b": 4.953, "c": 5.439, "beta": 108.99}, "sites": [["Na", "4i", 0.3224, 0, 0.693], ["C", "2a", 0, 0, 0], ["N", "4i", 0.1625, 0, 0.2259]], "relaxed_in": "r²SCAN", "starting_structure": "a calculated one from the Materials Project"}, "ground_state": {"method": "r²SCAN", "program": "our DFT code", "energy_above_hull_meV_per_atom": 0, "magnetic_order": "none"}, "notes_on_the_results": {"notes": ["The bands have a gap of 3.75 eV, against a gap of 3.75 eV without spin–orbit coupling.", "Within 0.3 eV of their top, the valence bands have maxima at the zone-boundary point k = (0, 0, 0.5) (one valley) and at the zone-boundary point k = (0, 0, 0.5) (one valley, 0.17 eV lower). Here k is in the reciprocal axes of the conventional cell. Valleys with a barrier of under 15 meV between them count as one.", "The highest power factor is sought among the dopings of 10¹⁷ to 10²¹ per cm³ that give the coefficient the carriers' own sign, and leave the Fermi level within 0.5 eV of the gap. At 300, 600 and 900 K it is still rising at one of those limits.", "The remaining notes are on the crystal's structure and ground state.", "Only estimates put some other structures of this formula higher, so one may still be lower. They rest partly on a stored DFT result in ABINIT's r²SCAN, shifted by a fit to the scale of our DFT code's r²SCAN, and partly on a structure that a learned potential relaxed, and DFT didn't."]}, "run_times": {"this_property": ["Our DFT code, r²SCAN+SOC single point with band energies, 2 runs (5 atoms, 144 k-points): 4 s (bands at 168 k-points) and 7 s (bands at 257 k-points) on 16 vCPUs (AMD EPYC).", "Our DFT code, r²SCAN+SOC single point with band energies (5 atoms, 144 k-points, bands at 26 k-points): 9 s on 4 vCPUs (AMD EPYC).", "BoltzTraP2, band interpolation and Boltzmann transport (5 atoms, 3 bands, 411 irreducible k-points): 8 s on 4 vCPUs (AMD EPYC).", "BoltzTraP2, band interpolation and search for valleys (5 atoms, 3 bands, 411 irreducible k-points): 6 s on 4 vCPUs (AMD EPYC).", "Together these used 4.5 vCPU-minutes."]}}